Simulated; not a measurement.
{"formula": "HfO2", "space_group": "P4_2/mnm", "property": "point defect", "of": {"defect": "O vacancy"}, "method": {"name": "r²SCAN supercell at one k-point, searched from several starting structures in PBEsol, corrected for its size, and set against HSE06's band edges", "program": "VASP 6.6.1, with our DFT code for the band edges and the permittivity, and pydefect 0.10.1 for the correction", "known_error": "Seven anion vacancies' levels were 0.6 eV from measured ones on average; formation energies were 0.5 eV off for Schottky and Frenkel pairs, nearly all in halides, and a like calculation of neutral oxygen vacancies was 0.8 eV off."}, "notes": ["Charges from +2 to 0 were calculated, in a supercell of 72 atoms whose images lie 9.7 Å apart. There, at one mean-value k-point, away from Γ, VASP relaxed six defect structures with PBEsol, and then, with r²SCAN, the best at each charge that the defect held. A relaxation stops, often at its first step in the second functional, once it is predicted to gain under 4 meV more in the first or 8 meV in the second, and that gain is counted. One that runs out of steps may have up to 50 meV left. The size correction (after Kumagai and Oba) uses a static permittivity of 25 to 29 by axis.", "The remaining notes are on the crystal's structure and ground state.", "The gap in r²SCAN is typically 20 to 30% too narrow, by our tests."], "caution": "Some of these results are doubtful; see the notes after them.", "structure": {"cell": {"a": 4.838, "c": 3.22}, "sites": [["Hf", "2a", 0, 0, 0], ["O", "4f", 0.3051, 0.3051, 0]], "relaxed_in": "r²SCAN", "starting_structure": "a calculated one from the Materials Project"}, "values": {"host_band_gap_eV": 5.63, "stable_charges": [2, 1, 0], "further_charges_may_be_stable": true, "transition_levels": [{"charges": "+2/+1", "above_valence_band_eV": 3.21, "below_conduction_band_eV": 2.42}, {"charges": "+1/0", "above_valence_band_eV": 3.99, "below_conduction_band_eV": 1.64}], "formation_energy_with_fermi_level_at_valence_band_top_eV": {"+2": -5.51, "+1": -2.3, "0": 1.7}, "formation_energy_with_fermi_level_in_mid_gap_eV": 0.12, "growth_for_these_energies": {"favours_the_defect": "most", "chemical_potentials_from_elements_at_0_K_eV": {"O": -5.6}, "in_equilibrium_with": ["solid Hf₃O (structure by analogy)"]}, "opposite_growth": {"chemical_potentials_from_elements_at_0_K_eV": {"O": -1.1}, "in_equilibrium_with": ["O₂ gas at 1000 K and 1 bar"], "adds_to_formation_energy_eV": 4.5}, "unpaired_electrons": {"+2": 0, "+1": 1, "0": 0}, "capture_of_a_carrier": {"charge_before": 1, "captures": "hole", "zero_phonon_line_eV": 3.21, "relaxation_energy_eV": 1.08, "mean_phonon_energy_meV": 51, "huang_rhys_factor": 21.2, "classical_barrier_to_nonradiative_capture_eV": 1.05, "emission_peak_if_radiative_eV": 2.13, "emission_width_at_300_K_eV": 0.64}}, "ground_state": {"method": "r²SCAN", "program": "our DFT code", "energy_above_hull_meV_per_atom": 41, "magnetic_order": "none"}, "notes_on_the_results": {"notes": ["Aligned by the mean electrostatic potential, HSE06's valence-band top lies 0.69 eV below r²SCAN's, and its conduction-band bottom 0.47 eV above r²SCAN's, whose gap is 4.47 eV with the supercell's settings. These values leave out spin–orbit coupling, which hardly changes the ground state's gap. Unless it is said below, a deep level stays put while those edges move, so its depth changes by that edge's shift.", "At a charge of +2, its 3 nearest Hf (at first 2.09 Å away) move about 0.3 Å outwards. At a charge of +1, with one unpaired electron and 66% of the atoms' spin on three Hf, its 3 nearest Hf (at first 2.09 Å away) move about 0.15 Å outwards. At a charge of 0, its 3 nearest Hf (at first 2.09 Å away) move by under 0.05 Å on average.", "At a charge of +1 the defect can capture a hole from the valence-band top, which frees 3.21 eV. The atoms then move, by 3.8 amu^½ Å in mass-weighted distance, and give 1.08 eV to phonons, so the emission peaks at 2.13 eV. Of that relaxation, 0.36 eV is the correction for the cell's size, mostly for the ions' polarisation beyond it. The motion and its forces are only those within the cell. By the forces that set off that motion, the phonons' mean energy is 51 meV, and so the Huang–Rhys factor is 21. That makes the band 0.55 eV wide at half its height in the cold, and 0.64 eV at 300 K. The two states' parabolas cross 1.0 eV up, which is the classical barrier to capture without light. Any error in HSE06's gap passes into these energies. Stiff modes rule the phonons' mean energy, so the Huang–Rhys factor is a lower bound. The hole is taken from its band's edge, though by this method it first traps itself in this crystal, by 0.31 eV, which would lower the zero-phonon line by as much. In our tests in GaN, this method's emission peaks were 0.15 to 0.9 eV too low.", "No run was made at a negative charge, since the search stops where PBEsol shows no level of the defect's own for more electrons, so such a state isn't ruled out.", "O₂ is taken as no richer than at 1000 K and 1 bar, and all else is at 0 K. With the Fermi level less than 2.75 eV above the valence-band top its energy is below zero, so it would form until it had pushed the Fermi level back.", "HSE06 often makes so wide a gap too narrow, by a few tenths of an eV or, in the widest, by over 2 eV, so levels may lie further from one edge or both than is given, and one just inside the true gap may be missed. The edges' error also passes into the formation energies of charged states, and of those with a shallow or localised carrier.", "The remaining notes are on the crystal's structure and ground state.", "The crystal lies 41 meV per atom above another structure of this formula, a measured one (COD 1528988) in space group P2_1/c."]}, "run_times": {"this_property": ["Our DFT code, r²SCAN single point (6 atoms, 175 k-points): 6 s on 4 vCPUs (Intel Xeon).", "Our DFT code, HSE06 single point with band energies (6 atoms, 64 k-points, bands at 1 k-point): 12 s on 16 vCPUs (Intel Xeon).", "Our DFT code, r²SCAN single point with band energies (6 atoms, 250 k-points, bands at 4 k-points): 4 s on 4 vCPUs (Intel Xeon).", "Our DFT code, r²SCAN DFPT Γ-point phonons, permittivity and Born charges with their ground state (6 atoms, 175 k-points, further k-points of its own for the field's response): 26 s on 4 vCPUs (Intel Xeon).", "pydefect, finite-size charge corrections, 8 runs: 2 to 3 s each on 4 vCPUs, summing to 17 s.", "Its runs, timed or not, include those on the perfect crystal, and any on an element, but not those behind its hull of competing phases."]}}